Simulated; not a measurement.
{"formula": "Cs2HgSn3S8", "space_group": "P2_12_12_1", "property": "the band gap in the modified Becke–Johnson potential, a semilocal stand-in for a hybrid", "method": {"name": "the mBJ potential, starting from the crystal as relaxed in r²SCAN+rVV10", "program": "VASP 6.6.1", "run_in": "mBJ", "in_general": "Tran and Blaha's potential (2009) is made for gaps. It is self-consistent on the ground state's structure and magnetic order, without spin–orbit coupling. In our tests against measured gaps, it erred by 0.2 eV without bias for 29 common s–p semiconductors, where r²SCAN was 0.55 too low. mBJ averaged 0.7 too low for wide-gap insulators, 0.4 for empty d shells and 1.3 for copper(I). Open d shells can be far off. VASP gives the potential and its levels, and our own scripts find the band edges.", "caveats": ["The authors of mBJ fitted its two parameters to the measured band gaps of 23 solids, and this crystal may have been among them."]}, "values": {"band_gap_in_mBJ_in_eV": 2.5, "excess_of_the_least_direct_gap_over_the_band_gap_in_mBJ_in_eV": 0}, "structure": {"cell": {"a": 7.676, "b": 12.216, "c": 17.966}, "sites": [["Cs", "4a", 0.2353, 0.1836, 0.1594], ["Cs", "4a", 0.2468, 0.1297, 0.5515], ["Hg", "4a", 0.0262, 0.9956, 0.3488], ["Sn", "4a", 0.0147, 0.4787, 0.653], ["Sn", "4a", 0.2318, 0.4242, 0.9845], ["Sn", "4a", 0.2364, 0.4487, 0.322], ["S", "4a", 0.0059, 0.1013, 0.7385], ["S", "4a", 0.0018, 0.614, 0.5518], ["S", "4a", 0.0246, 0.8815, 0.2283], ["S", "4a", 0.0334, 0.8687, 0.4617], ["S", "4a", 0.2305, 0.8625, 0.8528], ["S", "4a", 0.2316, 0.6282, 0.1594], ["S", "4a", 0.2365, 0.6178, 0.9506], ["S", "4a", 0.2421, 0.6422, 0.3575]], "relaxed_in": "r²SCAN+rVV10", "starting_structure": "a measured one from the Crystallography Open Database"}, "notes_on_the_results": {"notes": ["Band gap in mBJ, by VASP, on the structure that r²SCAN+rVV10 gave: 2.50 eV, direct, at Γ.", "The potential's strength c, which follows from the cell's mean of |∇ρ|/ρ, is 1.28. Becke and Johnson's own potential has c = 1.", "Band gap in r²SCAN+rVV10 itself, by our DFT code in the ground state: 1.99 eV, direct, at Γ."]}, "run_times": {"this_calculation": ["VASP, mBJ ground state and band-edge search (56 atoms, 8 k-points): 1.8 h on 16 vCPUs (Intel Xeon)."]}}